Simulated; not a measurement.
{"formula": "IrZn3", "space_group": "Pmmn", "property": "Mössbauer parameters", "of": {"nucleus": "193Ir"}, "method": {"name": "r²SCAN", "program": "dft", "known_error": "These runs use's own PAW data, which differ from the ground state's."}, "notes": ["Spin–orbit coupling is left out, which can move the gradients at and beside Ir. In our tests it moved some heavy elements' by next to nothing, and Bi's in Bi₂Se₃ by over half."], "structure": {"origin_choice": 2, "cell": {"a": 4.285, "b": 5.287, "c": 4.827}, "sites": [["Ir", "2a", 0.25, 0.25, 0.1723], ["Zn", "2b", 0.25, 0.75, 0.138], ["Zn", "4e", 0.25, 0.0061, 0.6605]], "relaxed_in": "r²SCAN", "starting_structure": "a calculated one from the Open Quantum Materials Database"}, "values": {"sites": {"Ir": {"isomer_shift_mm_per_s": -0.36, "quadrupole_splitting_mm_per_s": -0.72, "Vzz_1e21_V_per_m2": -4.52, "asymmetry": 0.45, "Vzz_axis": "along c"}}}, "ground_state": {"method": "r²SCAN", "program": "dft", "energy_above_hull_meV_per_atom": 9, "magnetic_order": "none"}, "notes_on_the_results": {"notes": ["The parameters are for atoms at rest. Velocities are for the γ ray of 73 keV. The splitting has the sign of eQVzz, for the ground level's tabulated quadrupole moment Q of +751 mb (Stone, IAEA, INDC(NDS)-0833, 2021).", "By Löwdin's projections in the DFT code, Ir's d orbitals hold 8.65 electrons, and dxy + dx²−y² − (dxz + dyz)/2 − dz² is +0.04, with z along the axis of Vzz. These counts move charge from anions to cations, so they compare only between sites with like neighbours, and to about 0.03 electron. A positive imbalance makes Vzz more positive, but uneven p orbitals, which aren't counted, often outweigh it.", "The isomer shift is against Ir metal, from the density at the nucleus by a straight line that is fitted to the measured shifts of 7 sites. So few sites make the known error itself unsure, and five of them are complex ions, which we calculated in salts of our own choice."]}, "run_times": {"this_property": ["r²SCAN single point with electric field gradients (8 atoms, 3,432 k-points): 64 s on 4 vCPUs (Intel Xeon).", "r²SCAN single point with electric field gradients on a coarser k-mesh as a check (8 atoms, 1,760 k-points): 30 s on 4 vCPUs (Intel Xeon).", "r²SCAN single point (8 atoms, 784 k-points): 25 s on 4 vCPUs (AMD EPYC).", "Together these used 7.9 vCPU-minutes."]}}